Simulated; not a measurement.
{"fragment": "Ru(cyclo[CCHCHCHCH])(CH3)(CO)2", "formula": "RuC8H7O2", "face": "Ru(0001)", "about": "Part of a network of reactions for the thermal atomic layer deposition of Ru on itself. The slab was cut from the crystal at rev-vdW-DF2's lattice (a = 2.711, c = 4.276 Å), and is 6.4 Å thick, with its lowest 50% of atoms held. In rev-vdW-DF2's tests of this slab with Cl, CO and an adatom, a finer k-mesh than the energies' moved an energy of adsorption by up to 0.01 eV (0.5%), a wider cell (where the site was the same) by 0.01 eV (0.6%), and more held layers by 0.07 eV (3.3%), where the percentages are of those energies' mean size.", "method": "Plane-wave PAW DFT. rev-vdW-DF2 made the structures and vibrations, from starts that learned potentials proposed, and r²SCAN+rVV10, optB88-vdW and RPBE are single points on those structures. optB88-vdW is close kin to rev-vdW-DF2, so their agreement shows little, and RPBE has no dispersion, so it binds large fragments too weakly. A star marks what is adsorbed. Each fragment is alone in its cell on a clean face, where a film that grows is crowded and rough. Energies are electronic, with no zero-point energy unless they say so. The slab is Ru100, with its lowest 50 atoms held, in a cell of 1.59 nm² by 25 Å, with a dipole correction. Its k-mesh is 2×2 shifted for structures and 3×3 shifted for energies, which are extrapolated from a Gaussian smearing of 0.2 eV. Each energy had a search for lower electronic states. rev-vdW-DF2's also tested for a magnet, and the other methods have spin only where it found one. Free molecules and solids were relaxed in rev-vdW-DF2 too, in cells and meshes of their own, and each method has one cutoff for them and the slab. Atoms count as bonded within 1.22 times the sum of their covalent radii plus 0.1 Å, and hollows of different stacking aren't told apart. Wavenumbers are with the slab held still, so by the reduced mass the stretch of a bond to one of its atoms is too low, by up to about half where that atom is much the lighter.", "search": "The learned potential PET-MAD relaxed 112 starts, which were made by docking it at random sites. It then tried 96 changes to the lowest. Another learned potential relaxed 144 more starts. DFT relaxed 4 of the proposed structures.", "known_errors": ["Against 9 binding energies of H, O and small molecules on Ru, Rh and Ir, derived from measurements, the mean absolute error was 0.33 eV (29% of the mean size) in rev-vdW-DF2, 0.49 (43%) in r²SCAN+rVV10, 0.33 (29%) in optB88-vdW and 0.29 (25%) in RPBE. In rev-vdW-DF2, all of them were too strong. RPBE's error is mostly that of NH₃ and two alkanes, which it binds too weakly or not at all. In rev-vdW-DF2, 7 differences between them of over 0.2 eV (0.61 on average) were 25% off, and 100% had the right sign. So rev-vdW-DF2 missed our pass mark (0.2 eV and 25%, with differences under 50% off and 85% right in sign). Trends between faces are barely tested. No measured case had a halogen, a precursor or a large ligand, or was on Mo or a compound.", "In all 26 whole reactions that were checked against tabulated enthalpies (of metal halides, carbonyls and RuO₄), all four methods put the way from the gaseous precursor to the film too far uphill, by a mean 1.6 to 1.9 eV a molecule (47% to 57% of the mean size). Their spread doesn't show this error, and how it's shared among the steps is unknown.", "A random 75 early fragments were searched again, about three times as hard and from another seed. In rev-vdW-DF2 that found a state over 0.1 eV lower (3% of a mean formation energy) in 6 of them, by at most 0.8 eV. The larger ones among them had had about 50 to 65 starts on PET-MAD, where later ones have 112."], "first_starts_that_became_something_else_on_PET-MAD": {"Ru(cyclo[CCHCHCHCH])(CH3)(CO)* + CO*": 19, "Ru(cyclo[C(CO)CHCHCHCH])(CH3)(CO)*": 4, "RuCp(CO)2* + CH2*": 3, "Ru(cyclo[CCHCHCHCH])(CO)2* + CH3*": 2, "others": 2}, "formation_energy_eV": {"reaction": "Ru(solid) + 8 CH4(g) + 2 H2O(g) → Ru(cyclo[CCHCHCHCH])(CH3)(CO)2* + 14.5 H2(g)", "rev-vdW-DF2": 6.85, "r²SCAN+rVV10": 7.6, "optB88-vdW": 6.84, "RPBE": 10.17, "range": "3.33 eV, 42% of their mean size (0.76 eV without RPBE)", "signs": "agree"}, "in_rev-vdW-DF2": {"bonded": "Ru to 3 Ru; C to 1 Ru (×6); C to 3 Ru", "bonds_to_the_slab_Å": {"Ru1–Ru(s)": [2.52, 2.69, 2.89], "C6–Ru(s)": [2.11], "C7–Ru(s)": [2.43], "C9–Ru(s)": [2.2], "C11–Ru(s)": [2.29], "C13–Ru(s)": [2.36], "C15–Ru(s)": [2.02, 2.1, 2.12], "C17–Ru(s)": [2.12]}, "own_bonds_Å": {"Ru1–C2": 2.07, "Ru1–C6": 2.03, "C6–C7": 1.47, "C7–C9": 1.45, "C9–C11": 1.47, "C6–C13": 1.49, "C11–C13": 1.43, "Ru1–O16": 2.22, "C15–O16": 1.25, "Ru1–C17": 1.94, "C17–O18": 1.19}, "bader_charge_e": -1.0, "bader_charges_e": {"Ru1": 0.73, "C2": -0.23, "C6": -0.28, "C7": -0.14, "C9": -0.12, "C11": -0.12, "C13": -0.13, "C15": 0.39, "O16": -1.08, "C17": 0.72, "O18": -1.11}, "work_function_eV": {"clean": 5.29, "with_it": 5.0}, "d_band_centre_of_the_bonded_atoms_when_clean_eV": -1.46, "largest_move_of_a_slab_atom_Å": 0.13, "wavenumbers_cm-1": "55 71 81 91 112 116 168 188 198 228 237 272 276 281 289 319 370 377 396 434 458 478 498 571 580 603 744 751 755 761 776 857 862 934 984 993 1037 1108 1127 1217 1258 1304 1325 1359 1379 1400 1744 2907 2995 2996 3054 3083 3090 3100", "poses_and_their_eV_above_it_on_the_structures_mesh": [["Ru to 3 Ru; C to 1 Ru (×6); C to 3 Ru", 0.0], ["Ru to 3 Ru; C to 2 Ru; C to 1 Ru (×5)", 0.87], ["Ru to 3 Ru; C to 1 Ru; C to 3 Ru (×2); O to 1 Ru (×2)", 1.02], ["Ru to 3 Ru; C to 3 Ru; C to 1 Ru (×2); C to 2 Ru (×2); O to 1 Ru (×2)", 1.12]], "structure_Å": "Ru1 0.00 0.00 2.20; C2 1.16 0.54 3.83; H3 1.12 -0.32 4.51; H4 2.18 0.61 3.41; H5 0.88 1.47 4.32; C6 -1.83 -0.86 2.05; C7 -3.13 -0.17 2.05; H8 -3.24 0.88 2.34; C9 -4.20 -1.14 2.19; H10 -5.14 -0.92 2.68; C11 -3.57 -2.47 2.24; H12 -4.06 -3.33 2.71; C13 -2.15 -2.31 2.17; H14 -1.44 -3.04 2.56; C15 1.09 -2.29 1.37; O16 0.84 -2.03 2.57; C17 -0.66 1.83 2.20; O18 -1.08 2.69 2.91; Ru(s) 1.07 -0.66 0.02; Ru(s) -0.29 1.68 0.12; Ru(s) -1.68 -0.69 -0.04; Ru(s) -4.39 -0.69 0.04; Ru(s) -3.01 -3.05 0.10; Ru(s) 2.45 -3.06 0.09; Ru(s) -0.33 -3.10 0.06"}, "notes_on_the_results": {"doubts": ["It has a ligand that touches its Ru only by another atom than the usual C, which is 2.66 Å away.", "It has a ring that lies on the slab, and holds its Ru by only one carbon, so it's well on the way to splitting."]}, "run_times": ["a search for a fragment's poses with the learned potential PET-MAD (118 atoms): 979 s on 16 vCPUs (AMD EPYC).", "relaxations with a learned potential, and not DFT (118 atoms): 34 s on one shared H100.", "rev-vdW-DF2 relaxation of a slab, 5 runs (100 to 118 atoms): 82 to 1,217 s each on 16 vCPUs (AMD EPYC, Intel Xeon).", "rev-vdW-DF2 single point on a slab, with a search for lower electronic states, 2 runs (100 atoms): 47 to 779 s each on 16 vCPUs (AMD EPYC).", "r²SCAN+rVV10 single point on a slab, with a search for lower electronic states, 2 runs (100 to 118 atoms): 266 to 705 s each on 16 vCPUs (AMD EPYC, Intel Xeon).", "optB88-vdW single point on a slab, with a search for lower electronic states, 2 runs (100 to 118 atoms): 78 to 114 s each on 16 vCPUs (AMD EPYC).", "RPBE single point on a slab, with a search for lower electronic states, 2 runs (100 to 118 atoms): 54 to 91 s each on 16 vCPUs (AMD EPYC).", "a run of the DFT code that needed more memory (118 atoms): 1,544 s on 16 vCPUs (Intel Xeon).", "rev-vdW-DF2 single point on a slab, with a search for lower electronic states (118 atoms): 459 s on 32 vCPUs (AMD EPYC).", "rev-vdW-DF2 force constants of an adsorbate by finite differences in the DFT code, 3 runs (118 atoms): 1,121 to 1,221 s each on 16 vCPUs (AMD EPYC)."]}